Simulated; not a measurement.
{"formula": "BaMg2Se3", "space_group": "Immm", "property": "lattice thermal conductivity", "of": {"temperature_K": 300}, "method": {"name": "the phonons' Boltzmann equation with three-phonon, four-phonon and isotope scattering, and wave-like tunnelling between branches, on forces from r²SCAN+rVV10", "program": "The DFT code, phono3py 4.13 and FourPhonon 1.3, with our own scripts for the force constants", "known_error": "In our test of r²SCAN near 300 K on 44 crystals that are bonded in three dimensions, it lay typically 13% above single crystals' measured values and 50% above polycrystals', and one in ten was off by a factor of 2."}, "notes": ["The crystal is taken as perfectly ordered, and any mixing of its elements on one kind of site, as in a solid solution, would usually lower the conductivity, and greatly if their masses differ widely.", "The conductivity is a mean over directions, for the perfect lattice as it is at 0 K, whether or not that survives to this temperature.", "The force constants were fitted to the forces in 156 randomly displaced supercells, with Born charges found by perturbation theory with r²SCAN.", "The strongest bonds set the cubic forces' share, which says little of a loosely held atom.", "The carriers' medians are weighted by the heat that each mode carries, and that of the free path needn't be the product of the other two. These medians follow whichever modes still carry the heat, so more scattering can raise them.", "Branches are counted from the lowest at each wavevector.", "The phonons' mesh has 1,950 wavevectors, and a listed mode's share of the heat is that of all its equivalent wavevectors together. The modes nearest Γ also stand for the longer waves that the mesh misses, so their shares, and those of the lowest frequencies, depend on the mesh.", "Tunnelling between branches is in the conductivity, and is left out of the shares of the heat and of the medians.", "An element's sites are numbered in the order in which the structure lists them.", "Wavevectors q are in the reciprocal axes of the conventional cell.", "The remaining notes are on the crystal's structure and ground state.", "The gap in r²SCAN+rVV10 is typically 20 to 30% too narrow, by our tests."], "values": {"conductivity_W_per_m_K": 2.4, "conductivity_by_axis_W_per_m_K": {"a": 2.2, "b": 3.1, "c": 1.7}, "isotopically_pure_conductivity_W_per_m_K": 2.4, "conductivity_in_100_nm_grains_W_per_m_K": 1.8, "conductivity_by_axis_within_one_100_nm_grain_W_per_m_K": {"a": 1.9, "b": 2.3, "c": 1.1}, "frequency_below_which_heat_is_carried_in_100_nm_grains_cm-1": {"50%": 77, "90%": 201}, "percent_of_heat_by_the_lowest_three_branches_in_100_nm_grains": 44, "lattice_thermal_diffusivity_mm2_per_s": 1.6, "isochoric_heat_capacity_MJ_per_m3_K": 1.5, "heat_carriers": {"median_free_path_nm": 8.7, "median_speed_km_per_s": 2.1, "median_lifetime_ps": 4.9, "percent_of_heat_capacity_that_carries_half_the_heat": 2.7}, "frequency_below_which_heat_is_carried_cm-1": {"50%": 53, "90%": 158}, "percent_of_heat_by_frequency_cm-1": {"0 to 50": 48, "50 to 100": 26, "100 to 150": 14, "150 to 200": 4, "200 to 250": 2, "250 to 300": 4, "over 300": 1}, "percent_of_heat_by_branch": {"1": 12, "2": 30, "3": 16, "4": 6, "5": 4, "6": 5, "7 to 18": 27}, "modes_that_carry_the_most_heat": [{"branch": 2, "at": "q = (0, 1/13, 0)", "equivalent_wavevectors": 2, "frequency_cm-1": 13, "speed_km_per_s": 2.8, "lifetime_ps": 460, "percent_of_heat": 7.3}, {"branch": 2, "at": "q = (0, 0, 1/5)", "equivalent_wavevectors": 2, "frequency_cm-1": 14, "speed_km_per_s": 2.7, "lifetime_ps": 360, "percent_of_heat": 5.9}, {"branch": 3, "at": "q = (0, 1/13, 1/5)", "equivalent_wavevectors": 4, "frequency_cm-1": 32, "speed_km_per_s": 4.3, "lifetime_ps": 31, "percent_of_heat": 2.2}, {"branch": 3, "at": "q = (1/15, 0, 0)", "equivalent_wavevectors": 2, "frequency_cm-1": 21, "speed_km_per_s": 4.0, "lifetime_ps": 52, "percent_of_heat": 2.0}, {"branch": 3, "at": "q = (0, 0, 1/5)", "equivalent_wavevectors": 2, "frequency_cm-1": 23, "speed_km_per_s": 4.6, "lifetime_ps": 38, "percent_of_heat": 1.8}, {"branch": 3, "at": "q = (0, 1/13, 0)", "equivalent_wavevectors": 2, "frequency_cm-1": 21, "speed_km_per_s": 4.4, "lifetime_ps": 34, "percent_of_heat": 1.4}, {"branch": 1, "at": "q = (1/15, 0, 1/5)", "equivalent_wavevectors": 4, "frequency_cm-1": 17, "speed_km_per_s": 2.3, "lifetime_ps": 63, "percent_of_heat": 1.3}, {"branch": 2, "at": "q = (1/15, 1/13, 0)", "equivalent_wavevectors": 4, "frequency_cm-1": 18, "speed_km_per_s": 2.4, "lifetime_ps": 54, "percent_of_heat": 1.2}], "heat_capacity_weighted_anharmonic_linewidth_percent_of_frequency": 2.9, "cubic_forces_at_classical_thermal_displacements_percent_of_harmonic": 20, "four_phonon_percent_of_heat_carrying_phonons_scattering": 14, "tunnelling_percent_of_conductivity": 6}, "structure": {"cell": {"a": 4.222, "b": 5.46, "c": 13.593}, "sites": [["Ba", "2a", 0, 0, 0], ["Mg", "4i", 0, 0, 0.31], ["Se", "2c", 0.5, 0.5, 0], ["Se", "4j", 0.5, 0, 0.1963]], "relaxed_in": "r²SCAN+rVV10", "starting_structure": "a calculated one from the Alexandria database"}, "ground_state": {"method": "r²SCAN+rVV10", "program": "dft", "energy_above_hull_meV_per_atom": 34, "magnetic_order": "none"}, "notes_on_the_results": {"notes": ["The conductivity would be 18% higher without four-phonon scattering, and 1% lower in the relaxation-time approximation.", "Our own correction for the longest sound waves, which phono3py's mesh samples poorly, gives 11% of the conductivity.", "The grains' walls are taken to scatter every phonon. The conductivity in grains includes 0.15 W/(m K) of tunnelling, which was calculated again with the walls' scattering added to the modes' widths. The values by axis within one grain include tunnelling.", "Tunnelling isn't calculated again for the mean values without four-phonon scattering and with one isotope of each element, but is held at 0.15 W/(m K).", "By the fitted force constants, the lowest optical mode at Γ is 46 cm⁻¹, moving the atoms mostly along a, with 88% of its kinetic energy on Se (55% on Se1 and 32% on Se2); and the lowest mode of the waves that double the cell, at the zone-boundary point q = (0, 0, 1), is 32 cm⁻¹, moving the atoms mostly along a, with 65% of its kinetic energy on Se (65% on Se1) and 35% on Ba. Under 40 cm⁻¹ the fit can be off by tens of cm⁻¹, and can hide a weak instability. A mode can be low because its atoms are heavy, so these shares needn't show which atom is held most loosely.", "A separate calculation of its harmonic spectrum, by frozen waves, found no imaginary mode at its own wavevectors."]}, "run_times": {"this_property": ["Drawing of randomly displaced supercells: 1 s on 4 vCPUs (AMD EPYC).", "r²SCAN+rVV10 single point, 80 runs: from 5 s (18 atoms, 36 k-points) to 18 s (30 atoms, 3×3×3 k-mesh) on 16 vCPUs (AMD EPYC), summing to 13 min.", "r²SCAN+rVV10 single point, 80 runs: from 10 s (18 atoms, 12 k-points) to 35 s (24 atoms, 12 k-points) on 4 vCPUs (AMD EPYC), summing to 26 min.", "r²SCAN DFPT permittivity and Born charges with their ground state (6 atoms, 120 k-points, further k-points of its own for the field's response): 17 s on 16 vCPUs (AMD EPYC).", "phono3py and FourPhonon, phonon Boltzmann transport with three-phonon scattering and randomly sampled four-phonon processes, after a fit of force constants to given forces (6 atoms, 1,950 three-phonon q-points): 3.1 min on 16 vCPUs (Intel Xeon).", "Together these used 6.2 vCPU-hours."]}}